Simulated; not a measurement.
{"formula": "Lu5Ir4Si10", "space_group": "P4/mbm", "property": "Bader charges", "method": {"name": "r²SCAN, with Bader's analysis of the density", "program": "our DFT code", "known_error": "In our tests on over 100 crystals, our DFT code's and VASP's mean charges of an element differed by 0.01 e in the median, and by about 0.3 e at most, in perchlorates, where our DFT code's match a calculation with all the electrons."}, "notes": ["Sites are numbered by element in the order of the structure's list, and are given only where an element's atoms differ by 0.05 e or more.", "A Bader charge is not an oxidation state: in a salt it's usually smaller, and in an alloy it also counts how the atoms share the space.", "Our own script averages the atoms' charges, and gives any maximum of the density on a bond between two like atoms of a non-metal or metalloid to those atoms.", "Electrons between the atoms, as in an electride, count as an atom's unless the density has a maximum there.", "The values leave out spin–orbit coupling."], "values": {"mean_charges_e": {"Lu": 1.68, "Ir": -2.25, "Si": 0.06}, "charges_of_unlike_sites_e": {"Lu1": 1.66, "Lu2": 1.74, "Lu3": 1.62, "Si1": -0.36, "Si2": 0.05, "Si3": 0.29}, "mean_basin_volumes_Å3": {"Lu": 14.0, "Ir": 24.1, "Si": 15.9}}, "structure": {"cell": {"a": 12.487, "c": 4.179}, "sites": [["Lu", "2a", 0, 0, 0], ["Lu", "4h", 0.1153, 0.6153, 0.5], ["Lu", "4h", 0.3258, 0.8258, 0.5], ["Ir", "8i", 0.0193, 0.2451, 0], ["Si", "4g", 0.4338, 0.9338, 0], ["Si", "8i", 0.165, 0.799, 0], ["Si", "8j", 0.0044, 0.1546, 0.5]], "relaxed_in": "r²SCAN", "starting_structure": "a calculated one from the Materials Project"}, "ground_state": {"method": "r²SCAN", "program": "our DFT code", "energy_above_hull_meV_per_atom": 0, "magnetic_order": "none"}, "run_times": {"this_property": ["Our DFT code, r²SCAN single point with Bader charges (38 atoms, 144 k-points): 1.9 min on 16 vCPUs (Intel Xeon)."]}}